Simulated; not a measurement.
{"formula": "Ca3GaN3", "space_group": "P6_3/m", "property": "quasiparticle band gap", "method": {"name": "G₀W₀ from r²SCAN, without phonons or spin–orbit coupling, but for the values that name the coupling", "program": "dft", "known_error": "In our tests on 44 semiconductors without heavy atoms, none an oxide, G₀W₀ from r²SCAN missed the measured band gap by 0.15 eV on average, and was more often too wide."}, "notes": ["For the gap with spin–orbit coupling, each band edge is moved as the coupling moves it in r²SCAN.", "The DFT code gives the quasiparticle levels, and our own scripts extrapolate them in plane waves and k-points and interpolate them onto a denser mesh of k-points."], "caution": "Some of these results are doubtful; see the notes after them.", "structure": {"cell": {"a": 7.157, "c": 5.05}, "sites": [["Ca", "6h", 0.3515, 0.069, 0.25], ["Ga", "2c", "1/3", "2/3", 0.25], ["N", "6h", 0.0832, 0.6934, 0.25]], "relaxed_in": "r²SCAN", "starting_structure": "a calculated one from the Materials Project"}, "values": {"band_gap_eV": 1.91, "gap_type": "indirect", "valence_top_at": "K", "conduction_bottom_at": "Γ", "least_direct_gap_eV": 2.18, "least_direct_gap_at": "Γ", "numerical_error_eV": 0.07, "quasiparticle_weight_at_valence_top": 0.72, "quasiparticle_weight_at_conduction_bottom": 0.79, "gap_between_the_same_states_in_r²SCAN_eV": 1.32, "gap_between_the_same_states_with_bare_exchange_eV": 7.7, "band_gap_with_spin_orbit_eV": 1.91, "least_direct_gap_with_spin_orbit_eV": 2.18}, "ground_state": {"method": "r²SCAN", "program": "dft", "energy_above_hull_meV_per_atom": 0, "band_gap_eV": 1.3, "magnetic_order": "none"}, "notes_on_the_results": {"notes": ["In r²SCAN the valence-band top is at M, where G₀W₀'s band is too near its own top to tell which is higher.", "On 80 k-points, with the screening and the empty bands cut off at 100 eV, G₀W₀'s gap is an unconverged 1.60 eV. Extrapolating the mesh, from 36 and 80 points, changes that by −0.03 eV. Extrapolating the basis, by runs with harder PAW files and cutoffs of up to 260 eV on a coarser mesh, and by a remainder that is fitted to higher cutoffs in small cells, changes it by +0.34 eV. An edge lies between the mesh's points, where the correction is interpolated. The numerical error is about ±0.07 eV, mostly from the basis.", "Spin–orbit coupling changes r²SCAN's gap by under 0.02 eV.", "The remaining notes are on the crystal's structure and ground state.", "Learned potentials relaxed some other structures of this formula and put them higher, and DFT didn't calculate them, so one may still be lower."]}, "run_times": {"this_property": ["G₀W₀@r²SCAN quasiparticle energies with their ground state, 4 runs (14 atoms): from 16 s (2×2×2 k-mesh, 567 bands, 100 eV screening cutoff) to 97 s (2×2×2 k-mesh, 1,144 bands, 165 eV screening cutoff) on 4 vCPUs (Intel Xeon), summing to 3.6 min.", "G₀W₀@r²SCAN quasiparticle energies with their ground state, 2 runs (14 atoms): 27 s (80 k-points, 567 bands, 100 eV screening cutoff) and 1.8 min (2×2×2 k-mesh, 2,198 bands, 260 eV screening cutoff) on 16 vCPUs (Intel Xeon).", "r²SCAN single point with band energies, 2 runs (14 atoms, 80 k-points): 6 s (bands at 1 k-point) and 9 s (bands at 16 k-points) on 4 vCPUs (Intel Xeon).", "r²SCAN+SOC single point with band energies (14 atoms, 80 k-points, with a search for the band edges over many further k-points): 18 s on 16 vCPUs (Intel Xeon).", "Together these used 56 vCPU-minutes."]}}